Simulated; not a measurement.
{"formula": "Rb2Cd2TeO6", "space_group": "C2/m", "property": "Bader charges", "method": {"name": "r²SCAN, with Bader's analysis of the density", "program": "our DFT code", "known_error": "In our tests on over 100 crystals, our DFT code's and VASP's mean charges of an element differed by 0.01 e in the median, and by about 0.3 e at most, in perchlorates, where our DFT code's match a calculation with all the electrons."}, "notes": ["A Bader charge is not an oxidation state: in a salt it's usually smaller, and in an alloy it also counts how the atoms share the space.", "Our own script averages the atoms' charges, and gives any maximum of the density on a bond between two like atoms of a non-metal or metalloid to those atoms.", "The values leave out spin–orbit coupling.", "The remaining notes are on the crystal's structure and ground state.", "The gap of an oxide of Zn, Cd, In or tetravalent Sn in r²SCAN is often half the real one."], "values": {"mean_charges_e": {"Rb": 0.86, "Cd": 1.29, "Te": 3.32, "O": -1.27}, "mean_basin_volumes_Å3": {"Rb": 24.2, "Cd": 15.2, "Te": 8.9, "O": 15.0}}, "structure": {"cell": {"a": 5.799, "b": 9.786, "c": 6.847, "beta": 108.79}, "sites": [["Rb", "4g", 0, 0.1765, 0], ["Cd", "4h", 0, 0.3356, 0.5], ["Te", "2c", 0, 0, 0.5], ["O", "4i", 0.2179, 0, 0.3331], ["O", "8j", 0.2026, 0.1435, 0.6705]], "relaxed_in": "r²SCAN", "starting_structure": "a calculated one from the Alexandria database"}, "ground_state": {"method": "r²SCAN", "program": "our DFT code", "energy_above_hull_meV_per_atom": 0, "magnetic_order": "none"}, "notes_on_the_results": {"notes": ["The basins leave out 3% of the cell, where the density is under 0.001 electrons per bohr³."]}, "run_times": {"this_property": ["Our DFT code, r²SCAN single point with Bader charges (11 atoms, 245 k-points): 14 s on 4 vCPUs (AMD EPYC)."]}}